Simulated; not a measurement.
{"conductor": "Al3Hf (D022)", "space_group": "I4/mmm (139)", "shape": "a free-standing wire along [110]", "atoms_in_the_bare_cut's_repeat": "Al4Hf2", "nominal_diameter_nm_at_r²SCAN's_lattice": 0.48, "series": ["The wires of Al3Hf (D022) along [110]"], "about": "The ballistic conductance counts the channels that are open along the current, with the atoms at rest. It's the most that this perfect periodic structure could pass, with ideal contacts, and isn't a resistivity: a real line conducts far less once it's longer than a mean free path, and roughness can scatter its surface's states most.", "method": "Plane-wave PAW DFT in VASP, in r²SCAN, PBEsol and RPBE, at 450 eV, with the datasets Al and Hf_pv, about 11 Å of vacuum and no dipole correction. The structure is r²SCAN's, and in PBEsol and RPBE it's scaled evenly to that method's own bulk volume, without being relaxed again. The self-consistent run, which gives the work function, has a Gaussian smearing of 0.06 eV, and k-points that span 60 Å or more. In its fixed potential we took the bands and their slopes at 57 k-points in r²SCAN, on a mesh that is 6 times as fine near the Fermi level. Our own script then continued each level linearly across its cell of that mesh, found the chemical potential at 300 K, and averaged the number of open channels over the electrons' energies. The bulk's values are calculated likewise, along the same direction. The nominal diameter and cross-section are those of a cylinder that holds the conductor's atoms at the bulk's mean volume for an atom. The excess energy is at 0 K, over as much of the bulk crystal as its atoms make, with the rest as Hf metal. That is a lower bound, as the conductor may form a richer compound before it can stand beside that element. 1 fΩ m² is 10⁻¹⁵ Ω m², and one quantum is 77.5 µS.", "structure_found_by": "Of the round cuts of about this diameter through the crystal, we took the one that breaks the fewest bonds for its girth and keeps near the formula, by a count of bonds and not by DFT. It keeps r²SCAN's bulk lattice along its axis, in the shortest repeat. PBEsol relaxed all its atoms, both as cut and from a shaken start with no symmetry. The shaken one ended no lower, to within 4 meV, so r²SCAN then relaxed the other. Longer repeats and other packings weren't searched, so it needn't be the lowest form, and a real wire might reconstruct or break up. r²SCAN's relaxation has 0.1 eV of smearing, and k-points that span 80 Å or more. With those it also tried a start with parallel moments and one with mixed signs. The cell is 0.062 eV lower with moments, so it was relaxed again with them, and the other methods start from those. Each method's final run also started from larger moments, whose state is taken, with no further relaxation, if it's over 3 meV lower. r²SCAN was also searched again with its final run's settings, from parallel and mixed moments, and the lowest settled state is taken if it's over 3 meV lower, in that method alone and with no further relaxation. Another magnetic order may be lower still.", "tests": "Our sums gave free electrons' exact conductance within 1% in one, two and three dimensions, but they can miscount at a node or a small gap, usually upwards, unless the mesh there is very fine. Several metals' bulk conductances are within about 1% of those that a second code, our DFT code, gave by another method, and CoSi's and CuAl2's within 3%. A finer mesh moved most tested bulks' by at most about 1%. In six wires, of Cu, Ru, Mo, NiAl, CoSi and NbAs, a cutoff of 600 eV, 5 Å more vacuum or denser k-points in the self-consistent run moved r²SCAN's conductance by at most 1.3%, its excess energy by 0.2% and its work function by 0.09 eV (2%). Two other settings matter more. ", "lab_check": "The conductance hasn't been checked against measurements. The work functions missed our check, on 24 clean faces of ten elements, in films of 1.5 nm or more, against Derry, Kern and Worth's recommended values (as arXiv:1902.07811 quotes them). On average r²SCAN's were 0.28 eV (5.9%) off, PBEsol's 0.20 eV (4.2%) and RPBE's 0.41 eV (8.7%), mostly too low, where our mark was 5%. Their changes between faces were 38 to 43% off, against a mark of 35%, though about 89% had the right sign.", "doubts": ["Some of these results are doubtful; see the notes after them."], "results": {"r²SCAN": {"ballistic_conductance_along": {"[110]": {"in_quanta_of_2e2_over_h": 1.15, "per_area_of_the_cross_section_per_fOhm_m2": 0.483, "the_bulk's_per_fOhm_m2": 0.465, "over_the_bulk's": 1.04, "quanta_with_the_chemical_potential_shifted_by_eV": {"-0.2": 1.08, "-0.1": 1.32, "+0.1": 1.63, "+0.2": 1.83}, "percent_in_the_up_spin": 44, "conductivity_over_the_bulk's_if_all_states_had_one_lifetime": 0.592}}, "density_of_states_at_the_chemical_potential_per_eV_and_atom_of_the_conductor": 0.357, "the_bulk's_density_of_states": 0.289, "work_function_eV": 4.03, "excess_energy_eV_per_atom": 1.713, "excess_energy_per_nominal_surface_J_m2": 1.96, "moments_in_the_atoms'_spheres_muB": {"least": -0.02, "most": 0.46, "sum": 0.89}, "another_state_of_the_spins": {"from": "larger starting moments", "the_cell's_energy_over_the_state_above_eV": 0.001, "moments_muB": {"least": -0.02, "most": 0.46, "sum": 0.89}}}, "PBEsol": {"lengths_scaled_by": 0.999, "ballistic_conductance_along": {"[110]": {"in_quanta_of_2e2_over_h": 1.51, "per_area_of_the_cross_section_per_fOhm_m2": 0.636, "the_bulk's_per_fOhm_m2": 0.462, "over_the_bulk's": 1.38, "quanta_with_the_chemical_potential_shifted_by_eV": {"-0.2": 2.41, "-0.1": 1.72, "+0.1": 1.69, "+0.2": 1.58}, "percent_in_the_up_spin": 34, "conductivity_over_the_bulk's_if_all_states_had_one_lifetime": 0.782}}, "density_of_states_at_the_chemical_potential_per_eV_and_atom_of_the_conductor": 0.49, "the_bulk's_density_of_states": 0.31, "work_function_eV": 4.08, "excess_energy_eV_per_atom": 1.754, "excess_energy_per_nominal_surface_J_m2": 2.01, "moments_in_the_atoms'_spheres_muB": {"least": -0.01, "most": 0.36, "sum": 0.74}}, "RPBE": {"lengths_scaled_by": 1.0134, "ballistic_conductance_along": {"[110]": {"in_quanta_of_2e2_over_h": 1.5, "per_area_of_the_cross_section_per_fOhm_m2": 0.615, "the_bulk's_per_fOhm_m2": 0.454, "over_the_bulk's": 1.35, "quanta_with_the_chemical_potential_shifted_by_eV": {"-0.2": 2.36, "-0.1": 1.65, "+0.1": 1.66, "+0.2": 1.54}, "percent_in_the_up_spin": 34, "conductivity_over_the_bulk's_if_all_states_had_one_lifetime": 0.801}}, "density_of_states_at_the_chemical_potential_per_eV_and_atom_of_the_conductor": 0.463, "the_bulk's_density_of_states": 0.316, "work_function_eV": 3.96, "excess_energy_eV_per_atom": 1.493, "excess_energy_per_nominal_surface_J_m2": 1.66, "moments_in_the_atoms'_spheres_muB": {"least": -0.01, "most": 0.37, "sum": 0.78}}, "PBEsol+SOC": {"no_result": "It's magnetic in PBEsol, and we added spin–orbit coupling only where there are no moments."}}, "agreement_on_the_conductance_per_area": {"[110]": {"range_across_methods_as_percent_of_their_mean": 27, "it_is": "above the bulk's in every method"}}, "inside_the_wire": {"about": "In r²SCAN. The shares of the conductance along [110] weigh each state by its projections on the atoms' spheres, which favour d orbitals.", "a_bond_joins_atoms_of_the_ideal_cut_within_A": 3.33, "percent_of_the_bulk's_bonds_lost": 56, "mean_change_in_a_bond's_length_percent": -1.5, "widest_distance_across_between_nuclei_A": 3.6, "percent_of_atoms_that_lost_a_bond": 100, "percent_of_the_conductance_on_those": 100}, "structure_in_r²SCAN": {"repeat_A": [[5.5422, 0.0, 0.0]], "currents'_directions": {"[110]": [1.0, 0.0, 0.0]}, "atoms_A": [["Hf", 0.0, 2.706, 5.169], ["Al", 2.771, 1.738, 5.749], ["Al", 4.158, 3.525, 7.397], ["Al", 1.384, 3.525, 7.397], ["Hf", 2.771, 4.344, 5.171], ["Al", 0.0, 5.312, 5.75]], "their_moments_muB": [0.41, 0.05, -0.02, -0.02, 0.44, 0.05]}, "notes_on_the_results": {"doubts": ["An atom moved by 0.6 Å from the ideal cut, so this has partly rebuilt itself, and may no longer have the named faces or the crystal's packing.", "It has moments in r²SCAN, unlike the bulk in these runs. r²SCAN tends to overestimate a metal's moments, so they may be too large or spurious.", "In r²SCAN two starts ended in different states of the spins. "]}, "run_times": ["r²SCAN relaxation of a bulk crystal, in VASP, 4 runs (2 to 4 atoms): 24 to 136 s each on 16 vCPUs (AMD EPYC, Intel Xeon).", "r²SCAN bands of a bulk crystal, in VASP (4 atoms): 878 s on 32 vCPUs (AMD EPYC).", "PBEsol relaxation of a bulk crystal, in VASP, 4 runs (2 to 4 atoms): 10 to 42 s each on 16 vCPUs (AMD EPYC, Intel Xeon).", "PBEsol bands of a bulk crystal, in VASP (4 atoms): 510 s on 32 vCPUs (AMD EPYC).", "RPBE relaxation of a bulk crystal, in VASP, 4 runs (2 to 4 atoms): 14 to 39 s each on 16 vCPUs (AMD EPYC, Intel Xeon).", "RPBE bands of a bulk crystal, in VASP (4 atoms): 536 s on 32 vCPUs (AMD EPYC).", "PBEsol bands with spin–orbit coupling of a bulk crystal, in VASP (4 atoms): 1,892 s on 32 vCPUs (AMD EPYC).", "PBEsol relaxation of a wire, in VASP, 2 runs (6 atoms): 67 to 99 s each on 16 vCPUs (AMD EPYC, Intel Xeon).", "r²SCAN relaxation of a wire, in VASP, 2 runs (6 atoms): 145 to 365 s each on 16 vCPUs (AMD EPYC, Intel Xeon).", "r²SCAN single point of a wire, in VASP, 5 runs (6 atoms): 119 to 1,035 s each on 16 vCPUs (AMD EPYC, Intel Xeon).", "r²SCAN relaxation of a wire, in VASP, which ended unfinished (6 atoms): 596 s on 16 vCPUs (AMD EPYC).", "r²SCAN bands of a wire, in VASP (6 atoms): 1,038 s on 16 vCPUs (AMD EPYC).", "r²SCAN single point of a bulk crystal, in VASP, 2 runs (2 to 4 atoms): 69 to 269 s each on 16 vCPUs (AMD EPYC).", "PBEsol bands of a wire, in VASP (6 atoms): 469 s on 16 vCPUs (Intel Xeon).", "PBEsol single point of a wire, in VASP (6 atoms): 52 s on 16 vCPUs (AMD EPYC).", "PBEsol single point of a bulk crystal, in VASP, 2 runs (2 to 4 atoms): 43 to 78 s each on 16 vCPUs (AMD EPYC).", "RPBE bands of a wire, in VASP (6 atoms): 300 s on 16 vCPUs (AMD EPYC).", "RPBE single point of a wire, in VASP (6 atoms): 52 s on 16 vCPUs (AMD EPYC).", "RPBE single point of a bulk crystal, in VASP, 2 runs (2 to 4 atoms): 26 to 124 s each on 16 vCPUs (AMD EPYC, Intel Xeon)."]}